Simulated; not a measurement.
{"formula": "Co2HfIn", "space_group": "Fm-3m", "property": "magnetic moments under pressure", "method": {"name": "r²SCAN, from cells of slightly less and more volume with the shape and atoms relaxed, at 0 K", "program": "dft", "known_error": "In our tests of r²SCAN on three strongly magnetic metals, the net moment's fall with pressure was within 12% of the measured one in two of them, but three times too small in YFe₂, and in 29 crystals whose d ln m/d ln V was 1 or more, another meta-GGA found no magnetic order in half, and typically differed by a factor of two in the rest."}, "notes": ["The values leave out spin–orbit coupling.", "The remaining notes are on the crystal's structure and ground state.", "r²SCAN can give a metal moments that are too large, or that the real one lacks, and can choose the wrong order."], "caution": "The crystal's structure or ground state is in some doubt; see the notes after the results.", "values": {"log_moment_slope_with_log_volume": 1.45, "hydrostatic_bulk_modulus_GPa": 145}, "structure": {"cell": {"a": 6.25}, "sites": [["Co", "8c", 0.25, 0.25, 0.25], ["Hf", "4a", 0, 0, 0], ["In", "4b", 0.5, 0.5, 0.5]], "relaxed_in": "r²SCAN", "starting_structure": "a calculated one from the Materials Project"}, "ground_state": {"method": "r²SCAN", "program": "dft", "energy_above_hull_meV_per_atom": 0, "magnetic_order": "antiferromagnetic"}, "notes_on_the_results": {"notes": ["With 2% less and more volume (steps of 0.02 in ln V), and the shape and atoms relaxed, in the same magnetic order, the pressure changes by +3.04 and −2.77 GPa, which is a bulk modulus of 145 GPa.", "The integral of the spin density's size, which is 0.79 μB per atom, changes by −2.94% when squeezed and by +2.87% when stretched, so d ln m/d ln V is 1.45.", "The remaining notes are on the crystal's structure and ground state.", "In its magnetic order, a distortion strains the crystal by up to 2.0%, which is averaged out in the structure that is given."]}, "run_times": {"this_property": ["r²SCAN relaxation in a fixed cell, 5 runs (8 atoms, 720 k-points, spin-polarised, 1 step): 12 to 26 s each on 16 vCPUs (AMD EPYC), summing to 83 s."]}}